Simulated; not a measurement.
{"material": "amorphous Al₆₅Si₁₉La₁₆ oxide", "nominal_atomic_percent": {"Al": 25.05, "La": 6.17, "O": 61.46, "Si": 7.32}, "how_its_cells_were_made": "The learned potential PET-MAD-S 1.6 cooled 6 melts of about 97 atoms (starting temperature 3100 to 4000 K) at 69 to 88 K/ps, with its pressure corrected to DFT's, to 45% of their starting temperature, and then to 300 K in a few ps. VASP, in r²SCAN+rVV10 without spin, then relaxed each glass's atoms and volume at 0 K. Springs kept the hot anions from pairing. So fast a quench leaves more disorder than a real glass has, and the composition may really crystallise or unmix.", "cells": 6, "density": {"method": "The volume that VASP's r²SCAN+rVV10 gave after the learned potential's quench.", "known_error": "It was 4% from the measured density (root mean square) in 45 oxide glasses and dense films.", "g_per_cm3": 3.72}, "thermal_conductivity": {"method": "Calculated by the harmonic theory of Allen and Feldman, in r²SCAN+rVV10 without spin, by our plane-wave PAW DFT code. That relaxed each cell's atoms again at its volume, to 0.003 eV/Å, and found its force constants by perturbation theory, at 500 eV and Γ. They were interpolated to 4×4×4 wavevectors, with the long-ranged forces of the Born charges. A mode's diffusivity sums its couplings to the others by the heat flux, and we gave that sum's delta function a Gaussian's standard deviation of 1.4 to 1.5 meV, which is four spacings of the lower half of the modes. The modes have Bose–Einstein statistics, and the structure is frozen at every temperature. Anharmonicity, the long free paths of sound waves, any electrons' heat and a film's interfaces are left out.", "known_error": "It usually reads low, and it failed its check on films. For about 55 bulk oxide glasses at room temperature, it gave a median 0.8 of the measured value, and 0.65 to 1.1 for eight in ten. About a quarter of those were measured as diffusivities, which we multiplied by our own heat capacities. For 19 oxide and nitride films the median was 0.8 too, but that range was 0.5 to 1.6, and it predicted the changes between one laboratory's films no better than assuming none. In–Zn and In–Ga–Zn oxides read 0.45 to 0.75, and no oxide of Hf or Zr could be checked. Other temperatures are nearly unchecked, and the cold values can be much lower still, as Si₃N₄'s was at 100 K.", "numerical_tests": "In tests on three to fourteen oxide cells each, other k-points, a higher cutoff or HSE06 moved the value at 300 K by under 2%. Twice the atoms moved Al₂O₃'s by 2%, and SiO₂'s by −1 ± 8%. VASP's force constants, with our own sum, agreed within 3% in two cells.", "at_300_k_w_per_m_k": 1.01, "its_standard_error_over_the_cells": 0.01, "by_cell_at_300_k_w_per_m_k": {"1": 0.984, "2": 1.03, "3": 1.0, "4": 0.997, "5": 0.983, "6": 1.06}, "thermal_diffusivity_at_300_k_mm2_per_s": 0.449, "by_temperature_w_per_m_k": {"100 K": 0.429, "150 K": 0.644, "200 K": 0.805, "250 K": 0.923, "300 K": 1.01, "400 K": 1.12, "500 K": 1.19, "600 K": 1.23}}, "minimum_thermal_conductivity": {"method": "Cahill and Pohl's formula, for comparison, with the speeds of sound from Voigt's averages of VASP's r²SCAN+rVV10 elastic constants. For those a learned potential proposed how the ions follow a strain.", "known_error": "For about 75 oxides and nitrides, the value at 300 K was a median 1.0 times the measured one, and 0.7 to 1.6 for eight in ten. Such cells' Young's moduli average about a fifth under the measured ones, so the speeds are probably a tenth low.", "longitudinal_and_transverse_speeds_km_per_s": [6.35, 3.46], "at_300_k_w_per_m_k": 1.2, "at_high_temperature_w_per_m_k": 1.4}, "thermodynamics": {"method": "Our harmonic sums over the same r²SCAN+rVV10 modes of our DFT code, at constant volume.", "known_error": "They weren't checked against measurements. They leave out anharmonicity, expansion, the glass transition and the configurational entropy.", "heat_capacity_j_per_g_k": {"100 K": 0.21, "150 K": 0.337, "200 K": 0.446, "250 K": 0.534, "300 K": 0.605, "400 K": 0.703, "500 K": 0.765, "600 K": 0.804}, "vibrational_entropy_at_300_k_j_per_k_and_mole_of_atoms": 15.4, "zero_point_energy_mev_per_atom": 88.0}, "vibrations": {"method": "Our sums over the same harmonic r²SCAN+rVV10 modes and Allen–Feldman diffusivities of our DFT code, with the cells pooled. A participation ratio is 1 where all atoms share a mode's energy equally.", "known_error": "They weren't checked against measurements. In four cells of various glasses, VASP's wavenumbers agreed within about 5 cm⁻¹ (root mean square). So small a cell describes the lowest band poorly, and overstates a localised mode's participation ratio.", "columns": ["per cent of the modes", "their mean diffusivity in mm²/s", "per cent of the conductivity at 300 K", "their mean participation ratio at Γ", "per cent of the infrared intensity at Γ, by the Born charges of every cell"], "by_wavenumber_per_cm": {"0 to 100": [5.6, 0.67, 12.6, 0.15, 0.9], "100 to 200": [13.1, 0.539, 22.8, 0.38, 3.6], "200 to 300": [14.1, 0.513, 21.7, 0.48, 4.8], "300 to 400": [13.7, 0.464, 17.1, 0.46, 9.2], "400 to 500": [12.1, 0.397, 11.2, 0.45, 12.2], "500 to 600": [9.7, 0.343, 6.5, 0.4, 10.7], "600 to 700": [8.7, 0.288, 4.0, 0.33, 13.2], "700 to 800": [7.0, 0.222, 2.0, 0.23, 13.1], "800 to 900": [6.5, 0.18, 1.2, 0.16, 13.8], "900 to 1000": [5.6, 0.154, 0.7, 0.12, 9.9], "1000 to 1100": [2.9, 0.155, 0.3, 0.08, 5.7], "1100 to 1200": [1.0, 0.085, 0.0, 0.03, 2.9]}}, "dielectric_response": {"method": "Perturbation theory in r²SCAN+rVV10 by our DFT code, on a shifted 2×2×2 mesh, with the ions' part from the harmonic modes at Γ. One soft mode can dominate that part in a cell, so these are medians over every cell.", "known_error": "These weren't themselves checked against measurements. In 356 oxide cells both constants were a median 2% above those of a method in VASP, whose static constant erred by about 25% against measured oxides. That one was 1.6 to 1.8 times too high for five of nine films with much La or Zr, and only 0.4 to 0.6 of the four highest measured constants, those of Nb₂O₅, SrTa₂O₆, LaLuO₃ and a bismuth borate.", "electronic_dielectric_constant": 2.97, "static_dielectric_constant": 10.2, "mean_born_charges_e": {"Al": 2.75, "La": 3.93, "O": -1.9, "Si": 3.2}}, "run_times": ["r²SCAN+rVV10 relaxation, perturbation theory with a field and Allen–Feldman sums in our DFT code, 6 runs (96 to 101 atoms): 344 to 437 s each on 16 vCPUs (AMD EPYC)."]}